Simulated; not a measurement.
{"formula": "Fe3NiSi", "space_group": "P2_13", "property": "magnetic moments under pressure", "method": {"name": "r²SCAN, from cells of slightly less and more volume with the shape and atoms relaxed, at 0 K", "program": "dft", "known_error": "In our tests of r²SCAN on three strongly magnetic metals, the net moment's fall with pressure was within 12% of the measured one in two of them, but three times too small in YFe₂, and in 29 crystals whose d ln m/d ln V was 1 or more, another meta-GGA found no magnetic order in half, and typically differed by a factor of two in the rest."}, "notes": ["The remaining notes are on the crystal's structure and ground state.", "r²SCAN puts the magnetic metals Cr, Fe and Co too low in energy beside many of their compounds, so one that has been made can seem unstable, most of all where that element is among its competing phases.", "r²SCAN can give a metal moments that are too large, or that the real one lacks, and can choose the wrong order."], "values": {"log_moment_slope_with_log_volume": 0.57, "hydrostatic_bulk_modulus_GPa": 187}, "structure": {"cell": {"a": 6.138}, "sites": [["Fe", "12b", 0.0433, 0.1277, 0.7962], ["Ni", "4a", 0.5658, 0.5658, 0.5658], ["Si", "4a", 0.1838, 0.1838, 0.1838]], "relaxed_in": "r²SCAN", "starting_structure": "a calculated one from the Materials Project"}, "ground_state": {"method": "r²SCAN", "program": "dft", "energy_above_hull_meV_per_atom": 4, "magnetic_order": "ferromagnetic"}, "notes_on_the_results": {"notes": ["With 2% less and more volume (steps of 0.02 in ln V), and the shape and atoms relaxed, in the same magnetic order, the pressure changes by +3.84 and −3.62 GPa, which is a bulk modulus of 187 GPa.", "The integral of the spin density's size, which is 1.93 μB per atom, changes by −1.26% when squeezed and by +1.02% when stretched, so d ln m/d ln V is 0.57. The net moment changes by −0.103 and +0.073 μB per formula unit."]}, "run_times": {"this_property": ["r²SCAN relaxation in a fixed cell, 3 runs (20 atoms, 432 k-points, spin-polarised, 3 steps): 63 to 68 s each on 16 vCPUs (Intel Xeon), summing to 3.3 min."]}}